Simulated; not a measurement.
{"formula": "Y2MgPd2", "space_group": "P4/mbm", "property": "electric field gradients and quadrupole couplings", "method": {"name": "r²SCAN", "program": "our DFT code", "known_error": "In our tests on 74 crystals, 83 quadrupole couplings of various elements lay typically 10% from the measured ones, and within 25% four times in five, though small ones can be far off."}, "notes": ["The gradients are for atoms at rest. Vzz is the tensor's principal value of largest size. A coupling is the size of eQVzz/h, for the isotope's tabulated quadrupole moment Q (Stone, IAEA, INDC(NDS)-0833, 2021).", "The gradient at Pd is what is left of large parts that cancel. In our repeats of gradients over 0.3 × 10²¹ V/m² that passed our other checks, our DFT code's and VASP's sizes differed by over a quarter at 3 of 36 sites of Pd and 12 of 55 of Pt."], "caution": "Some of these results are doubtful; see the notes after them.", "values": {"sites": {"Y": {"Vzz_1e21_V_per_m2": 3.56, "asymmetry": 0.21}, "Mg": {"Vzz_1e21_V_per_m2": 1.04, "asymmetry": 0.0, "Vzz_axis": "along c", "isotope": "25Mg", "quadrupole_coupling_size_MHz": 5.0, "highest_NQR_line_MHz": 1.5}, "Pd": {"Vzz_1e21_V_per_m2": 7.67, "asymmetry": 0.45, "isotope": "105Pd", "quadrupole_coupling_size_MHz": 122, "highest_NQR_line_MHz": 35.4}}}, "structure": {"cell": {"a": 7.67, "c": 3.784}, "sites": [["Y", "4g", 0.1694, 0.6694, 0], ["Mg", "2b", 0, 0, 0.5], ["Pd", "4h", 0.3687, 0.8687, 0.5]], "relaxed_in": "r²SCAN", "starting_structure": "a calculated one from the Materials Project"}, "ground_state": {"method": "r²SCAN", "program": "our DFT code", "energy_above_hull_meV_per_atom": 2, "magnetic_order": "none"}, "notes_on_the_results": {"notes": ["At Y and Pd, a coarser mesh of k-points may change the gradient by up to a quarter, or by 0.04 × 10²¹ V/m² where it is small."]}, "run_times": {"this_property": ["Our DFT code, r²SCAN single point with electric field gradients (10 atoms, 1,782 k-points): 14 s on 16 vCPUs (AMD EPYC).", "Our DFT code, r²SCAN single point with electric field gradients (10 atoms, 792 k-points): 26 s on 4 vCPUs (AMD EPYC).", "Together these used 5.5 vCPU-minutes."]}}